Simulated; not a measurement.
{"formula": "DyAl3Cl12", "space_group": "P3_112", "property": "surface energy and band edges", "of": {"face": "(1 0 -1 1)", "terminations": ["Cl, with half a plane of Cl at 0.81 Å, half a plane of Cl at 1.56 Å, Al at 2.07 Å, AlCl2 (out of AlCl3) at 2.52 Å and Cl at 2.69 Å beneath it as cut", "Cl (out of AlCl3), with Cl at 0.54 Å, half a plane of Cl at 0.97 Å, Cl at 1.28 Å, AlCl at 1.50 Å, half a plane of Cl at 1.62 Å, Al at 1.95 Å, Cl at 2.36 Å and 2 Cl at 2.83 Å beneath it as cut"]}, "method": {"name": "r²SCAN+rVV10 on a slab", "program": "our DFT code"}, "notes": ["The cut isn't flat, but goes round some atoms.", "The cut breaks 1.1 Dy–Cl (2.81 to 2.86 Å) bonds per nm², for the two new faces together.", "The slab's two sides differ, so its energy and stress are their means, and any pair of numbers is in the order of the terminations.", "The slab is bare and stoichiometric. A learned potential (PET-OMat) chose its cut.", "The remaining notes are on the crystal's structure and ground state.", "Dy is calculated as trivalent, with its 4f electrons held in the core, so their moment and levels are left out. Its PAW file is pslibrary's, regenerated with an added f projector that was set by agreement with VASP.", "The gap in r²SCAN+rVV10 is usually too narrow, but the 4f levels that are left out, above all Pr's and Tb's, can really lie inside a wide gap, and make the real one narrower still."], "caution": "Some of these results are doubtful; see the notes after them.", "structure": {"cell": {"a": 10.331, "c": 15.305}, "sites": [["Dy", "3a", 0.1689, 0.8311, "1/3"], ["Al", "3b", 0.9286, 0.0714, "5/6"], ["Al", "6c", 0.0305, 0.4434, 0.2653], ["Cl", "6c", 0.0092, 0.1754, 0.5147], ["Cl", "6c", 0.0208, 0.4775, 0.6087], ["Cl", "6c", 0.1589, 0.3401, 0.2846], ["Cl", "6c", 0.1616, 0.5028, 0.8041], ["Cl", "6c", 0.2796, 0.1297, 0.3849], ["Cl", "6c", 0.5007, 0.1808, 0.8753]], "relaxed_in": "r²SCAN+rVV10", "starting_structure": "a measured one from the Crystallography Open Database", "slab": {"atoms": 144, "thickness_A": 23.2, "surface_cell": {"a": 10.33, "b": 18.47, "gamma": 73.8}}}, "values": {"mean_surface_energy_J_per_m2": null, "ionisation_energy_eV": null, "electron_affinity_eV": null}, "ground_state": {"method": "r²SCAN+rVV10", "program": "our DFT code", "energy_above_hull_meV_per_atom": 39, "magnetic_order_without_4f_moments": "none"}, "notes_on_the_results": {"notes": ["As cut, the slab has an electric field inside, from a polar cut or from charge that passes between its sides, and it wasn't relaxed. Another termination of this face needn't have one. Such a field tilts a slab's levels, and makes its energy depend on its thickness. So its figures are unreliable, and none is given as a value.", "The remaining notes are on the crystal's structure and ground state.", "Its volume ends 5% smaller than in the measured structure from which it began. The calculation leaves out thermal and zero-point expansion."], "on_the_method": {"known_error": "None applies, since it gives no value."}}, "run_times": {"this_property": ["The learned potential PET-OMat, first guess at the structure, which DFT may not use (48 atoms): 19 s on 4 vCPUs (AMD EPYC).", "The learned potential PET-OMat, screening and relaxations of candidate slabs, 6 runs: from 8 s (at most 128 atoms) to 8.8 min (at most 200 atoms, 8 faces) on 16 vCPUs, summing to 26 min.", "Our DFT code, r²SCAN+rVV10 single point, 19 runs: from 13 s (48 atoms, 10 k-points) to 14 min (144 atoms, 18 k-points, cell with vacuum) on 16 vCPUs, summing to 40 min.", "Our DFT code, r²SCAN+rVV10 relaxation in a fixed cell, 6 runs (cell with vacuum): from 2.0 min (144 atoms, 4 k-points, 8 steps) to 6.1 min (96 atoms, 2 k-points, 9 steps) on 16 vCPUs, summing to 20 min.", "Our DFT code, r²SCAN+rVV10 single point with band energies, 3 runs: from 9 s (48 atoms, 2×2×2 k-mesh, bands at 1 k-point) to 9.7 min (144 atoms, 4 k-points, bands at 14 k-points, cell with vacuum) on 16 vCPUs, summing to 13 min.", "Our DFT code, HSE06 single point, 3 runs: from 94 s (48 atoms, 3 k-points) to 42 min (96 atoms, 2 k-points, cell with vacuum) on 32 vCPUs, summing to 56 min.", "Together these used 56 vCPU-hours.", "These runs were for 6 cuts of its faces together."]}}